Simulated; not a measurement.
{"formula": "KZnP", "space_group": "P6_3/mmc", "property": "barrier to an ion's migration", "of": {"ion": "K", "charge": 1, "mechanism": "vacancy", "path": "the easiest"}, "method": {"name": "r²SCAN in a supercell, on paths from nudged elastic bands in the learned potential PET-MAD", "program": "The DFT code, with UPET 0.3.1 and ASE 3.30 for the paths", "known_error": "For vacancies of singly charged cations in eleven crystals in our tests, plain r²SCAN missed measured barriers by 0.1 eV on average, and at worst by 0.3 eV."}, "notes": ["The barrier is the least energy, above the lowest form of one isolated vacancy, at which the hops that were found join into an endless path. The energy to make the vacancy, its binding to other defects, and zero-point motion are left out.", "The supercell has 54 atoms and repeats every 12.2 Å, with the crystal's lattice held. The vacancy is made by removing K⁺, against a uniform background charge, so no polaron goes with it.", "The potential's own figures, the neighbours at the saddle and the size corrections come from structures that the learned potential PET-MAD relaxed and DFT didn't. The potential was trained on r²SCAN, and has no notion of charge.", "Each energy has its own size correction, for the strain between the defect and its periodic copies, which the potential finds in a cell of 324 atoms.", "Fixed settings of the search for hops, unless a run says otherwise: BFGS relaxes the defect's forms to 0.015 eV/Å or for 150 steps, whichever comes first. Each hop is first relaxed halfway along, in up to 5 of the roomiest ways past the atoms in between. Only hops that may bear on a barrier, and a few more, get a band, by one of those ways. Another way gets one only if its middle lies below that band's top, so a lower way can be missed. A band starts with 5 to 9 images between its ends, and has springs of 1 eV/Å² and the improved tangent. FIRE moves it to 0.3 eV/Å or for 25 steps, and then, with its top image climbing and looser limits for the others, to 0.04 eV/Å or for 80 steps. A band that passes a resting place is split there. A top image that hasn't settled is then moved on its own, by BFGS. A hop is given up if its ends relax to other places, if over 0.12 eV/Å is left on its top image, or if an atom jumps over 2.2 Å between images. In a larger cell BFGS relaxes each form and saddle to 0.01 eV/Å or for 110 steps, with a saddle kept from moving along its unstable mode, or along its band if none is found. It counts as lost there if its fastest atom's distance to one of its 4 nearest neighbours changes by over 0.3 Å. Any band still running 120 minutes into the search is stopped, and so is any relaxation at 180 minutes.", "Fixed settings of the denser bands in PET-MAD: up to 12 hops that still have no saddle, and may decide the easiest path or the barrier that was asked for, get such bands from two starts, and keep the lower. Those have 7 to 35 images between their ends, whatever number the run has set, and springs of 5 eV/Å². FIRE moves them whole for up to 250 steps, and only then do their top images climb, by BFGS. They are given up 220 minutes into the search, and in this potential the search's other two limits on time are 180 minutes longer than usual.", "Fixed settings of DFT's correction of a hop: it takes up to 10 quasi-Newton steps, which start from the potential's force constants and move no atom over 0.2 Å. They end once the next is predicted to change the energy by under 0.02 eV, or 0.06 after the last that is allowed, and that change is added. A saddle whose first forces reach 0.15 eV/Å (rms) is also tested by a step off it, if any step is left.", "The remaining notes are on the crystal's structure and ground state.", "The gap in r²SCAN is typically 20 to 30% too narrow, by our tests."], "caution": "Some of these results are doubtful; see the notes after them.", "structure": {"cell": {"a": 4.061, "c": 10.148}, "sites": [["K", "2a", 0, 0, 0], ["Zn", "2c", "1/3", "2/3", 0.25], ["P", "2d", "1/3", "2/3", 0.75]], "relaxed_in": "r²SCAN", "starting_structure": "a measured one from the Crystallography Open Database"}, "values": {"barrier_eV": 0.7, "path_crosses_the_crystal": "in the ab plane", "hops_calculated_in_DFT": [{"between": "two K sites", "length_Å": 4.06, "direction": "along a", "saddle_above_the_lowest_form_eV": 0.7}], "neighbours_of_the_moving_ion": {"at_the_limiting_saddle": "2 Zn at 2.99 Å and 2 P at 3.10 Å", "nearest_other_atom_there": "K at 3.54 Å", "nearest_Zn_there_had_they_not_moved": "2.79 Å", "nearest_Zn_when_it_is_on_its_lattice_site": "6 at 3.45 Å"}, "size_correction_in_the_barrier_eV": -0.04, "by_the_learned_potential_alone": {"barrier_eV": 0.73, "energies_along_the_limiting_hop_without_size_correction_eV": [0.0, 0.14, 0.43, 0.67, 0.77, 0.67, 0.42, 0.14, 0.0], "limiting_hop_bows_by_Å": 0.0}}, "ground_state": {"method": "r²SCAN", "program": "dft", "energy_above_hull_meV_per_atom": 0, "magnetic_order": "none"}, "notes_on_the_results": {"notes": ["For the vacancy and the saddle, DFT's energy is that of a structure which the potential relaxed and DFT didn't, since DFT's forces on it were already small.", "On the potential's vacancy and saddle, r²SCAN found forces of 0.03 eV/Å (rms), for which the change from relaxing, under 0.02 eV, was only estimated.", "No barrier is given for all three directions, since the search in the learned potential found no path in all three directions among the hops of up to 6.3 Å that it screened. It dropped 1 of those, for lying over about 5 eV halfway or for sliding to another resting place. Longer hops weren't tried.", "In the supercell the potential has 0.77 eV for the saddle that limits its own easiest path, and on the same structures, with no atom moved, a second potential, PET-OMat, has 0.74 eV.", "The search follows a limited number of forms and hops, and can miss a lower path. Of 2 candidate hops, 1 was followed to a saddle."]}, "run_times": {"this_property": ["The learned potential PET-MAD, relaxations and nudged elastic bands for a vacancy's hops, then single points of the smaller cell in PET-OMat (53 atoms, at least 1 path, minima and saddles relaxed again with 323 atoms): 46 s on 16 vCPUs (Intel Xeon).", "The learned potential PET-MAD, finite-difference Hessian to precondition DFT's steps, 2 runs (53 atoms): 55 to 58 s each on 4 vCPUs (AMD EPYC).", "r²SCAN single point, 2 runs (53 atoms, 1 k-point, charged cell): 24 to 25 s each on 4 vCPUs (Intel Xeon).", "Together these used 23 vCPU-minutes."]}}